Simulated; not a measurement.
{"formula": "Cs2PaSI5", "space_group": "I4mm", "property": "band gap", "method": {"name": "HSE06, without phonons or spin–orbit coupling, but for the values that name the coupling", "program": "dft", "known_error": "In our three tests on gaps that end in an empty f level, HSE06 without spin–orbit coupling lay 0 to 1.1 eV above the measured optical gap."}, "notes": ["The change that spin–orbit coupling makes to the gap is from HSE06 made self-consistent with it.", "Coordinates of k are in the reciprocal axes of the conventional cell.", "The remaining notes are on the crystal's structure and ground state.", "Few compounds of Pa have been made, so a missing competing phase is likelier than usual."], "values": {"band_gap_eV": 2.88, "gap_type": "indirect", "valence_top_at": "Γ", "conduction_bottom_at": "zone-boundary point k = (0.5, 0, 0.5)", "least_direct_gap_eV": 2.94, "least_direct_gap_at": "Γ", "band_gap_with_spin_orbit_eV": 2.53, "least_direct_gap_with_spin_orbit_eV": 2.61}, "structure": {"cell": {"a": 8.274, "c": 11.433}, "sites": [["Cs", "4b", 0, 0.5, 0], ["Pa", "2a", 0, 0, 0.2323], ["S", "2a", 0, 0, 0.0234], ["I", "2a", 0, 0, 0.4973], ["I", "8c", 0.2437, 0.2437, 0.7511]], "relaxed_in": "r²SCAN+rVV10", "starting_structure": "a calculated one from the Alexandria database"}, "ground_state": {"method": "r²SCAN+rVV10", "program": "dft", "energy_above_hull_meV_per_atom": 12, "band_gap_eV": 1.86, "band_gap_with_spin_orbit_eV": 1.57, "magnetic_order": "none"}, "run_times": {"this_property": ["HSE06 single point with band energies, 2 runs (9 atoms): 43 s (2×2×2 k-mesh, bands at 2 k-points) and 2.1 min (3×3×3 k-mesh, bands at 4 k-points) on 16 vCPUs.", "HSE06+SOC single point with band energies (9 atoms, 2×2×2 k-mesh, bands at 2 k-points): 3.1 min on 16 vCPUs (Intel Xeon).", "Together these used 95 vCPU-minutes."]}}